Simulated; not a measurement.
{"property": "adsorption energy", "adsorbate": "Mo(NMe2)4", "adsorbate_name": "tetrakis(dimethylamido)molybdenum", "adsorbate_formula": "C8H24MoN4", "surface": "bare β-Mo₂N(001)", "series": ["Adsorption of compounds of Mo on bare β-Mo₂N(001), changing the ligands"], "definition": "The energy of the slab with one adsorbate, less those of the relaxed clean slab and the free adsorbate, so that a negative one means binding. It has no zero-point, thermal or spin–orbit term.", "method": "Plane-wave PAW DFT, with a dipole correction and Gaussian smearing of 0.2 eV, extrapolated to none. r²SCAN+rVV10 relaxed the slabs at a cutoff of 570 eV with a shifted 2×2 mesh, and their energies are single points with a Γ-centred 3×3 mesh. rev-vdW-DF2 and vdW-DF2 each relaxed the lowest structure and its references again, with no search of its own (so a looser form may be lower in it) and with the slab scaled to its own lattice, at 510 eV (570 for vdW-DF2). The free adsorbate is in a box, at Γ with 0.01 eV of smearing, relaxed from a conformer that the learned potential OrbMol chose. The DFT code's cutoffs are the middle of a smooth edge, and its single points have its search for lower electronic states. The slab's runs have no spin, though r²SCAN+rVV10 would lower the clean one's free energy at this smearing by 0.04 eV by making it magnetic, which is probably an artefact.", "slab": "The slab was cut from the bulk crystal, with 4 atomic layers. The lowest 2 are held at the bulk's places. The best arrangements from annealing with the learned potential PET-MAD-S were at most 0.01 eV lower in DFT. Its cell has 64 Mo and 32 N, and one adsorbate on one side, which is 0.69 per nm².", "search": "The learned potential PET-MAD with D3 and another learned potential proposed poses from 240 starts and 48 further moves. DFT took a few steps in 10 trials, and went on to relax 4. The search was for the whole molecule, and didn't look for its reactions, whose products may lie much lower. Starts were put in contact, so a barrier may lie between the gas and a structure here.", "known_errors": "Against 5 measured energies of small molecules on RuO₂, IrO₂ and TiN, r²SCAN+rVV10 failed our check. It missed them by 0.47 eV on average (41% of their mean), mostly binding too strongly. The other methods' errors in the energies were 31% in rev-vdW-DF2, 17% in vdW-DF2 and 36% in RPBE. None of those adsorbates had Mo. Against the RPA on its own structures, on Cu, Ru, Mo and TiN, r²SCAN+rVV10 bound molecules more strongly by 0.42 eV on average (44%, in 38 cases), and atoms and radicals by 0.45 eV (12%, in 17). rev-vdW-DF2 did so by 21% and 13%. In 70 random cases, two searches that were at least as thorough as this one differed by over 0.05 eV in five (by up to 1.2 eV, or about 50%), and in a sixth only one of them found a minimum with the molecule whole. So a lower structure is missed in a few per cent or more. In 25 cases, 1.3 to 2 times the area moved the energy by 0.02 eV on average (1%), and 0.19 at most. On ten metallic faces two more held layers moved CO's and O's energies by 0.06 eV on average (2%), and by 0.13 at most.", "notes": ["The energies here count from a higher, metastable form."], "adsorption_energy_eV": {"r²SCAN+rVV10": -4.31, "rev-vdW-DF2": -3.84, "vdW-DF2": -2.68}, "agreement": "The 3 functionals agree on the sign. They span 1.63 eV, or 38% of r²SCAN+rVV10's value.", "log10_of_the_desorption_rate_per_s": {"about": "Only an estimate, which takes the binding energy for the barrier. Its prefactor of 1e16 per second is assumed, and could be off by two or three powers of ten. Each 0.1 eV of error in the energy is about another, and r²SCAN+rVV10 mostly binds too strongly, so the true rate is probably higher, and may lie outside the range. A reaction may come first.", "150 °C": {"r²SCAN+rVV10": -35, "range_over_the_functionals": [-35, -16]}, "300 °C": {"r²SCAN+rVV10": -22, "range_over_the_functionals": [-22, -8]}}, "in_r²SCAN+rVV10": {"geometry": {"about": "A bond here is a distance within 0.4 Å of the sum of two covalent radii, or 0.3 Å with H.", "binding": "Its Mo is bonded to 1 Mo and 1 N of the surface; 3 of its N are each bonded to 1 Mo of the surface.", "bonds_to_the_surface": {"adsorbate Mo (which had bonds to 4 N) to surface Mo (which had 3 N among its neighbours)": {"ang": [2.56], "bond_index_ICOBI": [0.95]}, "adsorbate Mo (which had bonds to 4 N) to surface N (which had bonds to 5 Mo)": {"ang": [2.02], "bond_index_ICOBI": [0.63]}, "adsorbate N (which had bonds to 2 C and 1 Mo) to surface Mo (which had 3 N among its neighbours)": {"ang": [2.17], "bond_index_ICOBI": [0.49]}, "adsorbate N (which had bonds to 2 C and 1 Mo) to surface Mo (which had 2 N among its neighbours)": {"ang": [2.19, 2.19], "bond_index_ICOBI": [0.48, 0.48]}}, "height_of_its_lowest_N_over_the_outermost_Mo_and_N_ang": 2.04, "its_most_changed_bonds_free_and_adsorbed_ang": {"Mo–N": [[1.94, 2.238], [1.94, 2.209], [1.94, 2.145], [1.94, 2.04]], "C–H": [[1.1, 1.082], [1.091, 1.108], [1.1, 1.113], [1.091, 1.102]], "C–N": [[1.453, 1.468], [1.453, 1.467], [1.453, 1.463], [1.453, 1.463]]}, "largest_move_in_the_slab_but_for_H_ang": {"N": 0.3}, "shortest_distance_to_its_periodic_images_ang": 4.55}, "parts_of_the_energy_eV": {"straining_the_slab": 1.0, "straining_the_adsorbate": 4.36, "between_its_periodic_images_without_the_slab": -0.01, "joining_the_two_in_those_shapes": -9.66}, "rVV10's_term_within_the_whole_eV": -1.43, "bader_charges_e": {"net_on_the_adsorbate's_atoms": -0.5, "at_its_closest_bonds_before_and_after": {"adsorbate Mo (which had bonds to 4 N)": [1.87, 1.63], "surface N (which had bonds to 5 Mo)": [-1.52, -1.57], "surface Mo (which had 3 N among its neighbours)": [0.94, 0.94], "adsorbate N (which had bonds to 2 C and 1 Mo)": [-1.13, -1.12]}}, "dipole_of_the_free_adsorbate_debye": 0.0, "work_function_clean_and_covered_eV": [3.79, 2.94], "d_band_centre_of_the_clean_site_from_the_fermi_level_eV": {"Mo": -0.35}, "other_relaxed_structures": [{"binding": "Its Mo is bonded to 2 Mo and 1 N of the surface; 3 of its N are each bonded to 1 Mo of the surface.", "closest_bonds": ["adsorbate Mo (which had bonds to 4 N) to surface Mo (which had 2 N among its neighbours), 2.59 Å", "adsorbate Mo (which had bonds to 4 N) to surface Mo (which had 3 N among its neighbours), 2.74 Å"], "energy_from_the_same_zero_eV": -4.18}, {"binding": "Its Mo is bonded to 4 Mo of the surface; 3 of its N are each bonded to 1 Mo of the surface.", "closest_bonds": ["adsorbate Mo (which had bonds to 4 N) to surface Mo (which had 3 N among its neighbours), 2.78 Å", "adsorbate Mo (which had bonds to 4 N) to surface Mo (which had 2 N among its neighbours), 2.83 Å"], "energy_from_the_same_zero_eV": -4.08}], "structure": {"about": "In Å, from the slab's nearest atom, with z along the outward normal.", "cell_ang": [[12.014, 0.0, 0.0], [0.0, 12.014, 0.0], [0.0, 0.0, 30.0]], "adsorbate": ["Mo -0.61 -0.61 1.83", "C 1.44 -3.03 2.42", "N 1.35 -1.70 1.81", "C 2.43 -0.92 2.42", "H 2.48 -3.38 2.42", "H 0.84 -3.76 1.86", "H 1.07 -3.01 3.45", "H 2.38 0.13 2.12", "H 3.41 -1.30 2.09", "H 2.40 -1.00 3.51", "C -1.94 -3.41 2.40", "N -2.19 -2.05 1.91", "C -3.59 -1.74 2.21", "H -0.89 -3.65 2.36", "H -2.52 -4.15 1.80", "H -2.29 -3.55 3.43", "H -3.88 -0.81 1.72", "H -4.24 -2.56 1.86", "H -3.80 -1.63 3.28", "C -0.77 2.33 2.45", "N -1.66 1.33 1.82", "C -2.95 1.50 2.49", "H -0.81 2.25 3.54", "H 0.26 2.21 2.11", "H -1.08 3.35 2.16", "H -2.91 1.10 3.51", "H -3.74 0.97 1.95", "H -3.23 2.56 2.52", "C -1.43 -1.29 4.86", "N -0.61 -0.62 3.87", "C 0.36 0.19 4.58", "H -0.83 -1.97 5.48", "H -2.22 -1.87 4.41", "H -1.89 -0.56 5.54", "H 0.99 0.76 3.90", "H 1.01 -0.43 5.22", "H -0.14 0.91 5.25"], "nearest_atoms_of_the_slab": ["N 0.00 0.00 0.00", "Mo -1.72 -1.73 -0.18", "Mo 1.39 -1.67 -0.38", "Mo -1.67 1.40 -0.37", "N -3.20 -3.20 -0.36", "Mo 1.35 -4.65 -0.38", "Mo -4.67 -1.64 -0.50", "Mo -1.66 -4.67 -0.50", "Mo -4.67 1.37 -0.39", "N 2.90 -3.17 -0.14", "N -3.18 2.91 -0.12", "Mo 4.38 -1.64 -0.39", "Mo -1.66 4.40 -0.38", "Mo 1.44 1.46 -0.39", "N -6.16 -0.12 -0.06", "Mo -4.73 -4.72 -0.39", "N -0.14 -6.15 -0.06", "N 2.90 2.91 -0.05", "Mo 4.38 1.38 -0.49", "Mo 1.37 4.39 -0.49", "Mo 4.37 -4.64 -0.47", "Mo -4.65 4.38 -0.47"]}}, "as_the_other_functionals_relaxed_it": {"rev-vdW-DF2": {"lattice_longer_by_percent": 0.3, "bond_from_its_Mo_to_Mo_ang": 2.58}, "vdW-DF2": {"lattice_longer_by_percent": 2.9, "bond_from_its_Mo_to_Mo_ang": 2.71}}, "orbital_levels_from_the_vacuum_eV": {"about": "An empty level within 1.2 eV of the vacuum is left out.", "r²SCAN+rVV10": {"free_adsorbate": {"highest_filled": -2.67}}}, "runs_below": "They are those on the slab with its adsorbate, and any that ran out of memory. The references' had like inputs, and are left out with their warnings. The first steps were stopped after six on purpose, which the DFT code can call a failure.", "run_times": ["run in the DFT code that needed more memory: 71 s on 8 vCPUs (AMD EPYC).", "relaxations with a learned potential, and not DFT (133 atoms): 64 s on one shared H100.", "search for poses with the learned potential PET-MAD-S 1.6.0 and D3 (133 atoms): 1,875 s on 16 vCPUs (AMD EPYC).", "r²SCAN+rVV10 first steps from several poses in the DFT code, 3 runs (133 atoms): 1,047 to 2,948 s each on 8 vCPUs (AMD EPYC, Intel Xeon).", "r²SCAN+rVV10 relaxation, 4 runs (133 atoms): 1,109 to 1,712 s each on 8 vCPUs (AMD EPYC, Intel Xeon).", "r²SCAN+rVV10 single point, 3 runs (133 atoms): 412 to 1,325 s each on 16 vCPUs (AMD EPYC, Intel Xeon).", "rev-vdW-DF2 relaxation (133 atoms): 2,734 s on 8 vCPUs (Intel Xeon).", "rev-vdW-DF2 single point (133 atoms): 111 s on 16 vCPUs (AMD EPYC).", "vdW-DF2 relaxation (133 atoms): 1,414 s on 8 vCPUs (AMD EPYC).", "vdW-DF2 single point (133 atoms): 221 s on 16 vCPUs (Intel Xeon)."]}